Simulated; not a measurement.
{"formula": "Pt2RhIn", "space_group": "I-4m2", "property": "band gap", "method": {"name": "HSE06, without phonons or spin–orbit coupling", "program": "dft", "known_error": "In our tests HSE06 closed several narrow gaps, of up to 0.3 eV, and an optical one of 0.75 eV. A zero can also be false where the real crystal has a lower symmetry."}, "caution": "The crystal's structure or ground state is in some doubt; see the notes after the results.", "values": {"band_gap_eV": 0.0}, "structure": {"cell": {"a": 4.071, "c": 7.687}, "sites": [["Pt", "2a", 0, 0, 0], ["Pt", "2c", 0, 0.5, 0.25], ["Rh", "2b", 0, 0, 0.5], ["In", "2d", 0, 0.5, 0.75]], "relaxed_in": "r²SCAN", "starting_structure": "a calculated one from the Alexandria database"}, "ground_state": {"method": "r²SCAN", "program": "dft", "energy_above_hull_meV_per_atom": 78, "band_gap_eV": 0.0, "band_gap_with_spin_orbit_eV": 0.0, "magnetic_order": "ferromagnetic"}, "notes_on_the_results": {"notes": ["Neither spin has a gap at the Fermi level in HSE06.", "The remaining notes are on the crystal's structure and ground state.", "DFT often gives a metal weak moments that the real one lacks, so this one's may not be real.", "The moments vanish in a run with spin–orbit coupling, so the magnetic order that is given may exist only without it."]}, "run_times": {"this_property": ["HSE06 single point with band energies (4 atoms, 245 k-points, bands at 10 k-points, spin-polarised): 38 s on 16 vCPUs (Intel Xeon).", "HSE06 single point (4 atoms, 245 k-points, spin-polarised): 19 s on 16 vCPUs (Intel Xeon).", "Together these used 15 vCPU-minutes."]}}